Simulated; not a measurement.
{"formula": "Pt0.5Pd0.5S", "space_group": "P4_2/m", "property": "random alloy", "of": {"alloy": "Pt1-xPdxS", "x": 0.5}, "method": {"name": "r²SCAN on a special quasirandom cell of 128 atoms, at 0 K and without the entropy of mixing; the gap is HSE06's without spin–orbit coupling, self-consistent on one k-point, plus what a dense mesh adds in the end members, and with degenerate band edges averaged", "program": "The DFT code, and icet 4.0 for the arrangement", "known_error": "In our tests on nine compounds of Pd, Pt or Ir without moments, none an oxide, fluoride or chloride, HSE06 missed the measured gap by 0.3 eV on average, either way; in 15 alloys, mostly of tetrahedral semiconductors, its bowing was 0.2 eV off on average."}, "notes": ["The distances are means over each shared site's 4 nearest atoms.", "Pt is spread evenly over 3 kinds of site, though real atoms may prefer one."], "values": {"band_gap_eV": 1.01, "band_gap_with_spin_orbit_eV": null, "gap_type": "indirect", "valence_top_at": "Z", "conduction_bottom_at": "Γ", "least_direct_gap_eV": 1.17, "bowing_at_this_x_eV": 0.3, "end_members_gaps_in_this_structure_eV": {"PtS": 1.25, "PdS": 0.85}, "mixing_energy_meV_per_atom": -3.1, "interaction_parameter_eV_per_shared_site": -0.025, "formation_energy_eV_per_atom": -0.491, "density_g_per_cm3": 8.77, "volume_Å3_per_atom": 17.31, "volume_above_vegards_law_percent": 0.1, "mean_nearest_neighbour_distances_Å": {"Pt–S": 2.34, "Pd–S": 2.35}}, "structure": {"cell": {"a": 6.462, "c": 6.631}, "sites": [[{"Pt": 0.5, "Pd": 0.5}, "2c", 0, 0.5, 0], [{"Pt": 0.5, "Pd": 0.5}, "2e", 0, 0, 0.25], [{"Pt": 0.5, "Pd": 0.5}, "4j", 0.4696, 0.2567, 0], ["S", "8k", 0.1934, 0.3077, 0.2278]], "relaxed_in": "r²SCAN", "starting_structure": "one between the relaxed PtS and PdS, both begun in the structure of PtS, which is a calculated one from the Materials Project"}, "ground_state": {"method": "r²SCAN", "program": "dft", "energy_above_hull_meV_per_atom": 15}, "notes_on_the_results": {"notes": ["The gap with spin–orbit coupling has no value, since an end member's gap in r²SCAN is too narrow for the coupling's change to be told. Taken as it stands, the coupling's change of −0.01 eV would give 1.00 eV.", "The bowing is of the gap from Z to Γ, which is 1.25 eV in PtS and 0.91 in PdS.", "Among measured and predicted phases the hull is of PdS (P4_2/m) and PtS (P4_2/mmc), and lies 18 meV per atom below the end members in this structure, from which the mixing energy is taken.", "The structure is the supercell's average, in PtS's symmetry, and the atoms lie up to 0.03 Å from its sites. A learned potential took the relaxation's first steps, and DFT finished it.", "The formation energy is relative to fcc Pt, fcc Pd (ferromagnetic in r²SCAN, unlike the real metal; the moments lower that metal by about 10 meV per Pd atom) and orthorhombic S₈.", "Another structure of this formula, one from OQMD in space group Pmmm, lies 12 meV per atom below the crystal. That structure has a formation energy of −0.503 eV per atom and 18.8 Å³ per atom, and is listed with 4 atoms in its primitive cell. On its own mesh of k-points, that structure's gap is 0.3 eV in r²SCAN (a full calculation, which looks between those k-points, may find it up to 1 eV narrower, or closed)."]}, "run_times": {"this_property": ["r²SCAN single point (16 atoms, 36 k-points, spin-polarised): 3 s on one H100 GPU.", "r²SCAN single point, 2 runs (16 atoms): 4 s (48 k-points) and 12 s (128 k-points) on 4 vCPUs (AMD EPYC 9R45).", "r²SCAN relaxation (16 atoms, 96 k-points, 5 steps): 3 s on one H100 GPU.", "r²SCAN single point with band energies, 2 runs (16 atoms, 96 k-points): 20 s (bands at 87 k-points) and 30 s (bands at 11 k-points) on 4 vCPUs.", "r²SCAN+SOC single point with band energies (16 atoms, 48 k-points, bands at 11 k-points): 34 s on 4 vCPUs (Intel Xeon Platinum 8488C).", "The learned potential PET-MAD, first guess at the structure, which DFT may not use (16 atoms): 12 s on 4 vCPUs (AMD EPYC).", "r²SCAN single point, 6 runs (16 atoms): from 9 s (48 k-points, light settings) to 19 s (64 k-points) on 4 vCPUs (AMD EPYC), summing to 86 s.", "r²SCAN relaxation, 2 runs: 8 s (16 atoms, 96 k-points, 5 steps) and 2.2 min (128 atoms, 2×2×2 k-mesh, 4 steps) on 16 vCPUs (AMD EPYC).", "r²SCAN single point with band energies, 2 runs: 10 s (16 atoms, 96 k-points, bands at 87 k-points) and 40 s (128 atoms, 1 k-point, bands at 4 k-points) on 16 vCPUs (AMD EPYC).", "r²SCAN single point with band energies, 3 runs (16 atoms): from 9 s (8 k-points, bands at 5 k-points) to 11 s (96 k-points, bands at 6 k-points) on 4 vCPUs (AMD EPYC), summing to 29 s.", "The learned potential PET-MAD, relaxations of the shaken end members, with the choice of their supercell (128 atoms): 57 s on 4 vCPUs (AMD EPYC).", "HSE06 single point with band energies, 4 runs (16 atoms, bands at 5 k-points): from 33 s (54 k-points) to 34 s (8 k-points) on 16 vCPUs (AMD EPYC), summing to 2.2 min.", "icet and the learned potential PET-MAD, search for a special quasirandom structure, and its relaxation to start DFT from (128 atoms): 46 s on 4 vCPUs (AMD EPYC).", "r²SCAN+SOC single point with band energies, 2 runs (16 atoms, 8 k-points, bands at 5 k-points): 24 to 25 s each on 4 vCPUs (AMD EPYC).", "HSE06 single point with unfolded bands (128 atoms, 1 k-point, bands at 4 k-points): 71 min on 32 vCPUs (AMD EPYC).", "Together these used 40 vCPU-hours and 6 s of an H100.", "Of these, the runs added for a random alloy's supercell (methods run: r²SCAN, a learned potential, HSE06, r²SCAN+SOC) used 40 vCPU-hours and 6 s of an H100.", "A calculation may also rest on runs that weren't added for it.", "Its runs, timed or not, include those on its pure end members."]}}